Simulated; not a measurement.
{"step": "Rh(CH2CHCH2)(CO)2* + H* → Rh(CO)2* + CH3CHCH2*", "face": "RhAl(110)", "about": "Part of a network of reactions for the thermal atomic layer deposition of RhAl on itself. The slab was cut from the crystal at rev-vdW-DF2's lattice (a = 2.990 Å), and is 6.4 Å thick, with its lowest 50% of atoms held and Al and Rh outermost. In rev-vdW-DF2 it had the lowest surface energy of 8 endings of 5 low-index faces that aren't polar, each in its smallest cell, at chemical potentials midway between those of the film's equilibria with its two neighbouring solids. In rev-vdW-DF2's tests of this slab with Cl, CO and an adatom, a finer k-mesh than the energies' moved an energy of adsorption by up to 0.04 eV (2.3%), a wider cell (where the site was the same) by 0.009 eV (0.5%), and more held layers by 0.06 eV (3.7%), where the percentages are of those energies' mean size.", "method": "Plane-wave PAW DFT in our DFT code. rev-vdW-DF2 made the structures and vibrations, from starts that learned potentials proposed, and r²SCAN+rVV10, optB88-vdW and RPBE are single points on those structures. optB88-vdW is close kin to rev-vdW-DF2, so their agreement shows little, and RPBE has no dispersion, so it binds large fragments too weakly. A star marks what is adsorbed. Each fragment is alone in its cell on a clean face, where a film that grows is crowded and rough. Energies are electronic, with no zero-point energy unless they say so. The slab is Al32Rh32, with its lowest 32 atoms held, in a cell of 1.01 nm² by 25 Å, with a dipole correction. Its k-mesh is 2×2 shifted for structures and 3×3 for energies, which are extrapolated from a Gaussian smearing of 0.2 eV. Each energy had a search for lower electronic states. rev-vdW-DF2's also tested for a magnet, and the other methods have spin only where it found one. Wavenumbers are with the slab held still, so by the reduced mass the stretch of a bond to one of its atoms is too low, by up to about half where that atom is much the lighter. Reactants and products are each at their lowest found, and apart, from runs that aren't among those timed here. For a metal complex that any cycle doses, a whole silane, H2, O2, O3 and N2O, that is only among the forms in which it lands from the gas. Atoms count as bonded within 1.22 times the sum of their covalent radii plus 0.1 Å, and hollows of different stacking aren't told apart.", "search": "The learned potential PET-MAD began 64 scans, and refined the lowest, which it also tried at 24 other places. Another learned potential climbed from 32 copies of the lowest tops. DFT tried 2 of the lowest paths, and a lower one may exist. Moves between sites and conformers are taken to be faster than the step. One calculator jumped between all these structures, which is the likely cause of any warning on its trajectory's energy.", "known_errors": ["Against 15 barriers of small molecules on Ru, Rh, Ir and NiAl, derived from measurements (three are those of functionals that match molecular beams, one of them RPBE), the mean absolute error was 0.41 eV (46% of the mean size) in rev-vdW-DF2, 0.50 (55%) in r²SCAN+rVV10, 0.35 (39%) in optB88-vdW and 0.16 (18%) in RPBE. On average rev-vdW-DF2 put the 7 from the gas 0.56 eV (77%) too low, the 5 splittings on the surface 0.29 eV (31%) too low and the 3 recombinations 0.28 eV (22%) too high. In rev-vdW-DF2, 29 differences between them of over 0.2 eV (0.87 on average) were 58% off, and 86% had the right sign. So rev-vdW-DF2 missed our pass mark (0.2 eV and 25%, with differences under 50% off and 85% right in sign). RPBE met it. Trends between faces are barely tested. No measured case had a halogen, a precursor or a large ligand, or was on Mo or a silicide.", "In all 26 whole reactions that were checked against tabulated enthalpies (of metal halides, carbonyls and RuO₄), all four methods put the way from the gaseous precursor to the film too far uphill, by a mean 1.6 to 1.9 eV a molecule (47% to 57% of the mean size). Their spread doesn't show this error, and how it's shared among the steps is unknown.", "A random 162 steps were searched again on PET-MAD alone, about three times as hard and from another seed. In rev-vdW-DF2 its top was over 0.1 eV lower (about 14% of a typical barrier) in 24, and that much higher in 11. Only 10 of the lower ones were converged saddles that lead to the products, and those were at most 0.5 eV lower.", "As a test of the program alone, VASP made r²SCAN+rVV10 single points on the same structures for 1099 steps of smaller fragments without spin. Its barriers differed from our DFT code's by a mean 0.004 eV (0.6% of their mean size), and by at most 0.03."], "outcome": "The top is a saddle that was converged on DFT's forces, with a negative curvature along its mode. DFT relaxations from its two sides gave the structures before and after it. Those could stop at 0.05 eV/Å, so either may be a shelf and no true minimum. It's the highest point of a path of several stages, not all of which DFT followed.", "top_above_the_reactants_eV": {"rev-vdW-DF2": 0.76, "r²SCAN+rVV10": 0.84, "optB88-vdW": 0.78, "RPBE": 0.97, "range": "0.21 eV, 25% of their mean size (0.08 eV without RPBE)"}, "reaction_energy_eV": {"rev-vdW-DF2": -0.18, "r²SCAN+rVV10": -0.12, "optB88-vdW": -0.23, "RPBE": -0.22, "range": "0.11 eV, 59% of their mean size (0.11 eV without RPBE)", "signs": "agree"}, "rates": {"about": "By transition-state theory, at kT/h over the highest in free energy of the top and the two sides, with no tunnelling, diffusion or count of equivalent paths. Where two fragments meet, a constant is per site, and is to be multiplied by both coverages. The adsorbate's atoms vibrate harmonically on a rigid slab, with imaginary modes and those under 50 cm⁻¹ raised to that, which understates the entropy of what is loosely bound.", "°C": [200, 300, 400], "forward": {"rev-vdW-DF2_zero_point_change_to_the_top_eV": -0.03, "rev-vdW-DF2_prefactor_over_the_top_at_300_°C_per_s": "3.9e+12", "log10_rate_constant_per_s": {"rev-vdW-DF2": [4.7, 6.1, 7.1], "r²SCAN+rVV10": [3.9, 5.4, 6.5], "optB88-vdW": [4.5, 6.0, 7.0], "RPBE": [2.5, 4.3, 5.6], "range": [2.2, 1.8, 1.5], "range_without_RPBE": [0.8, 0.7, 0.6]}}, "backward": {"rev-vdW-DF2_zero_point_change_to_the_top_eV": -0.14, "rev-vdW-DF2_prefactor_over_the_top_at_300_°C_per_s": "6.1e+11", "log10_rate_constant_per_s": {"rev-vdW-DF2": [3.2, 4.7, 5.8], "r²SCAN+rVV10": [3.0, 4.6, 5.7], "optB88-vdW": [2.5, 4.1, 5.3], "RPBE": [0.6, 2.6, 4.0], "range": [2.6, 2.1, 1.8], "range_without_RPBE": [0.7, 0.6, 0.5]}}}, "in_rev-vdW-DF2": {"apart": {"Rh(CH2CHCH2)(CO)2*": "Rh to 1 Al and 2 Rh; C to 1 Rh (×2)", "H*": "H to 1 Al and 2 Rh", "Rh(CO)2*": "Rh to 2 Al and 2 Rh; C to 1 Rh (×2)", "CH3CHCH2*": "C to 1 Rh (×2)"}, "along_the_path": {"before": {"eV_against_the_top_on_the_structures_mesh": -0.3, "parting_Rh1–C7_Å": 2.26, "forming_C2–H14_Å": 2.37, "bonded": "Rh to 2 Al and 2 Rh; C to 1 Rh (×3); H to 1 Al and 2 Rh"}, "top": {"eV_against_the_top_on_the_structures_mesh": 0.0, "parting_Rh1–C7_Å": 2.26, "forming_C2–H14_Å": 1.65, "bonded": "Rh to 2 Al and 2 Rh; C to 1 Rh (×3); H to 1 Rh"}, "after": {"eV_against_the_top_on_the_structures_mesh": -1.0, "parting_Rh1–C7_Å": 2.28, "forming_C2–H14_Å": 1.11, "bonded": "Rh to 2 Al and 2 Rh; C to 1 Rh (×2)"}}, "at_the_top": {"bonds_to_the_slab_Å": {"Rh1–Al(s)": [2.4, 2.52], "Rh1–Rh(s)": [2.77, 2.82], "C2–Rh(s)": [2.39], "C10–Rh(s)": [2.06], "C12–Rh(s)": [2.07], "H14–Rh(s)": [1.67]}, "own_bonds_Å": {"Rh1–C5": 2.4, "C2–C5": 1.47, "Rh1–C7": 2.26, "C5–C7": 1.39, "Rh1–C10": 2.04, "C10–O11": 1.18, "Rh1–C12": 2.03, "C12–O13": 1.18}, "bader_charge_e": -1.18, "bader_charges_e": {"Rh1": -0.42, "C2": -0.14, "C5": -0.06, "C7": -0.1, "C10": 0.8, "O11": -1.11, "C12": 0.81, "O13": -1.11}, "work_function_eV": {"clean": 5.05, "with_it": 4.87}, "d_band_centre_of_the_bonded_atoms_when_clean_eV": -1.61, "largest_move_of_a_slab_atom_Å": 0.18, "wavenumbers_cm-1": "934i 50 62 92 105 133 163 175 181 202 216 230 322 351 361 386 394 410 430 437 459 546 675 738 900 918 962 972 1058 1176 1244 1374 1416 1493 1664 1800 1828 2978 2999 3041 3045 3135", "structure_Å": "Rh1 0.00 0.00 1.76; C2 0.02 -3.22 2.35; H3 -0.55 -4.15 2.44; H4 0.97 -3.32 2.89; C5 -0.77 -2.05 2.77; H6 -1.83 -2.06 2.48; C7 -0.37 -1.09 3.71; H8 0.59 -1.20 4.22; H9 -1.12 -0.49 4.21; C10 1.94 -0.62 1.98; O11 2.71 -0.60 2.87; C12 -1.66 1.14 2.04; O13 -2.27 1.55 2.96; H14 1.04 -2.78 1.13; Al(s) 0.99 1.39 -0.09; Al(s) -0.85 -1.18 -0.15; Rh(s) -1.67 1.32 -0.02; Rh(s) 1.87 -1.13 -0.01; Rh(s) 0.12 -3.58 -0.01"}}, "run_times": ["a search for a fragment's poses with the learned potential PET-MAD (77 atoms): 790 s on 16 vCPUs (AMD EPYC).", "a search for a step's saddles with the learned potential PET-MAD (78 atoms): 3,493 s on 16 vCPUs (AMD EPYC).", "rev-vdW-DF2 search for a saddle and its ends in our DFT code, with the learned potential PET-MAD choosing the steps (78 atoms): 515 s on 16 vCPUs (AMD EPYC).", "rev-vdW-DF2 relaxation of a slab in our DFT code (64 atoms): 21 s on 16 vCPUs (AMD EPYC).", "rev-vdW-DF2 single point on a slab in our DFT code, with a search for lower electronic states, 3 runs (64 to 78 atoms): 12 to 415 s each on 16 vCPUs (AMD EPYC, Intel Xeon).", "r²SCAN+rVV10 single point on a slab in our DFT code, with a search for lower electronic states, 2 runs (64 to 78 atoms): 72 to 211 s each on 16 vCPUs (AMD EPYC, Intel Xeon).", "optB88-vdW single point on a slab in our DFT code, with a search for lower electronic states, 2 runs (64 to 78 atoms): 21 to 104 s each on 16 vCPUs (AMD EPYC, Intel Xeon).", "RPBE single point on a slab in our DFT code, with a search for lower electronic states, 2 runs (64 to 78 atoms): 18 to 22 s each on 16 vCPUs (AMD EPYC).", "searches for saddles and their ends with a learned potential, and not DFT (78 atoms): 32 s on one shared H100.", "rev-vdW-DF2 force constants of an adsorbate by finite differences in our DFT code, 3 runs (78 atoms): 313 to 514 s each on 16 vCPUs (AMD EPYC, Intel Xeon)."]}